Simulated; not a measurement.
{"formula": "NiSO4·H2O", "space_group": "C2/c", "property": "relaxed structure and ground state", "method": {"name": "BLYP", "program": "dft", "in_general": "The crystal is relaxed with density functional theory in a plane-wave PAW code, using BLYP, a GGA functional, with spin. DFT starts from a learned potential's guess (PET-MAD or PET-OMat) where that lies near the starting structure, and from the starting structure too where the guess goes far. A few collinear magnetic orders are tried wherever a moment survives, and the relaxation keeps the starting symmetry unless such an order lowers it. All this is at 0 K, for perfectly ordered crystals, without zero-point energy, spin–orbit coupling, a Hubbard U or long-range dispersion forces."}, "structure": {"cell": {"a": 6.873, "b": 7.887, "c": 7.606, "beta": 115.82}, "sites": [["Ni", "4c", 0.25, 0.25, 0], ["H", "8f", 0.088, 0.0481, 0.7058], ["S", "4e", 0, 0.4145, 0.25], ["O", "4e", 0, 0.8778, 0.25], ["O", "8f", 0.02, 0.3065, 0.098], ["O", "8f", 0.1997, 0.4745, 0.8411]], "relaxed_in": "BLYP", "starting_structure": "a measured one from the Crystallography Open Database", "before_relaxation": {"space_group": "C2/c", "cell": {"a": 6.804, "b": 7.618, "c": 7.399, "beta": 117.01}, "sites": [["Ni", "4c", 0.25, 0.25, 0], ["H", "8f", 0.065, 0.055, 0.706], ["S", "4e", 0, 0.4076, 0.25], ["O", "4e", 0, 0.8806, 0.25], ["O", "8f", 0.0178, 0.2977, 0.0953], ["O", "8f", 0.1995, 0.4789, 0.8445]]}}, "values": {"volume_Å3_per_atom": 10.31, "density_g_per_cm3": 3.09, "formation_energy_eV_per_atom": -1.06, "band_gap_eV": 1.56, "least_direct_gap_eV": 1.58, "magnetic_order": "antiferromagnetic", "net_spin_moment_μB_per_formula_unit": 0.0, "largest_atomic_spin_moment_μB": 1.6}, "measured": ["Measured at 113 K: a = 6.804 Å, b = 7.618 Å, c = 7.399 Å and β = 117.01° (Talla et al., American Mineralogist 105, 1472, 2020; COD 9017870). The relaxed volume is 8.6% larger. In the measured cell, the relaxed fractional coordinates put every atom but H within 0.07 Å of its measured place, and every H within 0.17 Å. A measured place of H is often rough, above all where it was found with X-rays, which hardly see H and put it too near the atom that it is bonded to."], "notes_on_the_results": {"notes": ["Relaxed NiSO₄·H₂O: space group C2/c, 18 atoms in the primitive cell, 10.31 Å³ per atom, 3.09 g/cm³", "Neighbours: Ni has 6 O (2 at 2.07, 2 at 2.09 and 2 at 2.18 Å) [NiO₆ octahedron, angles 86 to 94°]. H has 1 O at 1.00 Å, and faces 1 O at 1.75 Å (O–H···O 161°). S has 4 O (2 at 1.49 and 2 at 1.52 Å). O1 has 2 H at 1.00 Å (108° apart) and 2 Ni at 2.18 Å (Ni–O–Ni 125°). O2 has 1 S at 1.49 Å and 1 Ni at 2.07 Å (S–O–Ni 138°). O3 has 1 S at 1.52 Å and 1 Ni at 2.09 Å (S–O–Ni 130°). The shortest Ni–Ni distance is 3.86 Å.", "DFT ends in this structure both from the starting structure and from a learned potential's guess.", "Formation energy: −1.060 eV per atom, from ferromagnetic fcc Ni (space group Fm-3m), H₂ molecules, orthorhombic S₈ (space group Fddd) and O₂ molecules.", "Magnetism: antiferromagnetic, with no net moment. Spins are opposed in all of the Ni–Ni pairs at 3.86 Å and in all at 5.23 Å. The spins form alternating (100) layers, 3.1 Å apart. The moments within atomic spheres, whose radii are about 0.4 of each atom's shortest bond and so grow with it, are Ni ±1.60, O2 ±0.04, O3 ±0.03 μB.", "This is the lowest state found from ten collinear starts. On the structure relaxed from parallel spins, rougher runs with fewer k-points give the states these energies in meV per Ni, by the share of Ni–Ni pairs that are opposed: this order (all at 3.86 Å and all at 5.23 Å), −9.5; all at 3.86 Å and half at 5.23 Å, −8.9; all at 3.86 Å and none at 5.23 Å, −6.8; half at 3.86 Å and all at 5.23 Å, −5.7; parallel, 0. With the full k-points, and relaxed only where that promised a gain, this state lies 9.4 meV per Ni below parallel spins. Relaxing this order promised next to no gain, so its structure is the one to which the parallel start relaxed. The list leaves out further states, from −4.4 up.", "Band gap (BLYP): 1.56 eV, indirect. The least direct gap is 1.58 eV. That is in the zone of the magnetic cell, which is twice as large as the crystal's primitive cell and folds its bands."]}, "run_times": {"this_calculation": ["BLYP single point, 12 runs: from 6 s (18 atoms, 36 k-points, light settings) to 19 s (36 atoms, 21 k-points, spin-polarised, light settings) on 4 vCPUs (Intel Xeon), summing to 2.5 min.", "BLYP single point, 6 runs (spin-polarised): from 4 s (36 atoms, 24 k-points, light settings) to 36 s (36 atoms, 120 k-points) on 16 vCPUs, summing to 89 s.", "BLYP relaxation, 2 runs (18 atoms, spin-polarised): 12 s (63 k-points, 8 steps) and 16 s (36 k-points, 9 steps) on 16 vCPUs (Intel Xeon).", "BLYP single point with band energies, 2 runs (36 atoms, 120 k-points, spin-polarised): 23 s (bands at 75 k-points) and 27 s (bands at 25 k-points) on 16 vCPUs.", "Together these used 55 vCPU-minutes."]}}